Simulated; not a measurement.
{"formula": "Ca2IrZn3Ge4", "space_group": "P-4m2", "property": "plasma frequency and Fermi velocity", "method": {"name": "r²SCAN", "program": "The DFT code and BoltzTraP2 26.3.1", "known_error": "In our tests on 28 metals, its plasma frequencies missed the measured ones by 13% in the median and were mostly too high, most of all in the magnets Fe and FeSn, at 1.7 and 2.6 times the measured."}, "notes": ["BoltzTraP2 interpolated the bands from 12816 irreducible k-points. The sums over the Fermi surface are at 300 K, without spin–orbit coupling. The plasma frequency is Drude's, unscreened. All electrons are taken to have one mean free path λ, which isn't calculated. Correlations that make electrons heavier are left out."], "structure": {"cell": {"a": 4.188, "c": 10.631}, "sites": [["Ca", "2g", 0, 0.5, 0.243], ["Ir", "1a", 0, 0, 0], ["Zn", "1b", 0.5, 0.5, 0], ["Zn", "2g", 0, 0.5, 0.6387], ["Ge", "1c", 0.5, 0.5, 0.5], ["Ge", "1d", 0, 0, 0.5], ["Ge", "2g", 0, 0.5, 0.8688]], "relaxed_in": "r²SCAN", "starting_structure": "a calculated one from the Alexandria database"}, "values": {"plasma_frequency_eV": 5.04, "rms_fermi_velocity_1e5_m_per_s": 7.13, "resistivity_times_mean_free_path_1e-16_ohm_m2": 15.3, "lowest_plasma_frequency_eV": 3.51, "highest_plasma_frequency_eV": 5.66, "resistivity_times_mean_free_path_along_best_axis_1e-16_ohm_m2": 12.8, "resistivity_times_mean_free_path_along_worst_axis_1e-16_ohm_m2": 25.2}, "ground_state": {"method": "r²SCAN", "program": "dft", "energy_above_hull_meV_per_atom": 95, "magnetic_order": "none"}, "notes_on_the_results": {"notes": ["The plasma frequency is 5.66 eV in the ab plane and 3.51 along c, with a root mean square of 5.04. On their own k-mesh, these sums have 0.36 states per eV and atom at the Fermi level.", "The resistivity times λ is 12.8 × 10⁻¹⁶ Ω m² in the ab plane and 25.2 along c, with a harmonic mean of 15.3."]}, "run_times": {"this_property": ["r²SCAN single point with band energies (10 atoms, 256 k-points, bands at 50 k-points): 21 s on 4 vCPUs (AMD EPYC).", "r²SCAN single point with band energies, 19 runs (10 atoms, 256 k-points): from 12 s (bands at 276 k-points) to 89 s (bands at 2,136 k-points) on 16 vCPUs (AMD EPYC), summing to 14 min.", "BoltzTraP2, band interpolation and Boltzmann transport, 5 runs (10 atoms, 4 bands): from 5 s (50 irreducible k-points) to 27 s (1,768 irreducible k-points) on 4 vCPUs (AMD EPYC), summing to 52 s.", "BoltzTraP2, band interpolation and Boltzmann transport, 2 runs (10 atoms, 4 bands): 1.8 min (4,752 irreducible k-points) and 15 min (12,816 irreducible k-points) on 32 vCPUs.", "Together these used 13 vCPU-hours."]}}